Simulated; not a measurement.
{"formula": "Si", "space_group": "Fd-3m", "property": "spin–orbit splittings at the band edges", "method": {"name": "r²SCAN with spin–orbit coupling", "program": "dft", "known_error": "In our tests on 11 semiconductors with no atom heavier than tellurium, r²SCAN's split-off energies were typically 5% under the measured ones (in Carrier and Wei, arXiv:cond-mat/0403409), while its gaps are usually too narrow, and its spin splittings have had only one test against measurement (Sakano et al., arXiv:1205.3005)."}, "notes": ["The bands, and so the gap, were made self-consistent with spin–orbit coupling, with no atom moved.", "The crystal has an inversion, which with time reversal keeps every level twofold, so no band's spins are split.", "Coordinates of k are in the reciprocal axes of the conventional cell."], "structure": {"origin_choice": 2, "cell": {"a": 5.444}, "sites": [["Si", "8a", 0.125, 0.125, 0.125]], "relaxed_in": "r²SCAN", "starting_structure": "a measured one from the Crystallography Open Database"}, "values": {"r²SCAN_gap_without_the_coupling_eV": 0.77, "r²SCAN_gap_with_the_coupling_eV": 0.75, "valence_top_at": "Γ", "conduction_bottom_at": "near k = (0.84, 0, 0)", "valence_split_off_energy_eV": 0.046, "valence_spin_splitting_meV": 0, "valence_spin_splitting_coefficient_α_eV_Å": 0, "conduction_spin_splitting_meV": 0, "conduction_spin_splitting_coefficient_α_eV_Å": 0}, "measured": ["The measured band gap is 1.17 eV, an indirect gap, extrapolated to 0 K, taken here to be of the form with space group Fd-3m (quoted by Ghosh et al., Scientific Reports, 2016).", "A measured gap includes the effects of vibrations and of spin–orbit coupling, which usually narrow it, and an optical one is lower again by the exciton's binding. Where the gap is indirect, a value that isn't said to be direct or indirect may be the lowest direct gap.", "Measured: band gap 1.09 eV (pure).", "Measured: band gap 1.12 eV (diamond structure).", "Measured: band gap 1.11 eV (diamond, 298 K)."], "ground_state": {"method": "r²SCAN", "program": "dft", "energy_above_hull_meV_per_atom": 0, "magnetic_order": "none"}, "notes_on_the_results": {"notes": ["Without the coupling, the valence edge at Γ is a threefold level. With it, the edge there is fourfold, counting spins, and a twofold level lies 46 meV lower, which is the split-off energy.", "Without the coupling, the conduction edge isn't a threefold level that lies clear of the other bands, so it gets no split-off energy.", "The remaining notes are on the crystal's structure and ground state.", "At its size, the gap in r²SCAN is typically 20 to 40% too narrow, by our tests, and can be under half the real one."]}, "run_times": {"this_property": ["r²SCAN+SOC single point with band energies (2 atoms, 7×7×7 k-mesh, with a search for the band edges): 3 s on 4 vCPUs (Intel Xeon)."]}}